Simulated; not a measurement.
{"formula": "ThGe2", "space_group": "Cmmm", "property": "electric field gradients and quadrupole couplings", "method": {"name": "r²SCAN", "program": "dft", "known_error": "In our tests on 74 crystals, 83 quadrupole couplings of various elements lay typically 10% from the measured ones, and within 25% four times in five, though small ones can be far off."}, "notes": ["The gradients are for atoms at rest. Vzz is the tensor's principal value of largest size. A coupling is the size of eQVzz/h, for the isotope's tabulated quadrupole moment Q (Stone, IAEA, INDC(NDS)-0833, 2021). A site's number counts its element's sites in the structure's order.", "Spin–orbit coupling is left out, which can move the gradients at and beside Th. In our tests it moved some heavy elements' by next to nothing, and Bi's in Bi₂Se₃ by over half.", "We haven't compared a gradient at Th with measurement, so the known error doesn't cover it."], "caution": "Some of these results are doubtful; see the notes after them.", "values": {"sites": {"Th": {"Vzz_1e21_V_per_m2": -11.6, "asymmetry": 0.23, "isotope": "229Th", "quadrupole_coupling_size_MHz": 874, "highest_NQR_line_MHz": 260}, "Ge1": {"Vzz_1e21_V_per_m2": -21.2, "asymmetry": 0.59, "Vzz_axis": "along b", "isotope": "73Ge", "quadrupole_coupling_size_MHz": 100, "highest_NQR_line_MHz": 16.3}, "Ge2": {"Vzz_1e21_V_per_m2": -20.1, "asymmetry": 0.67, "Vzz_axis": "along b", "isotope": "73Ge", "quadrupole_coupling_size_MHz": 95.4, "highest_NQR_line_MHz": 15.3}, "Ge3": {"Vzz_1e21_V_per_m2": -10.7, "asymmetry": 0.0, "Vzz_axis": "along c", "isotope": "73Ge", "quadrupole_coupling_size_MHz": 50.8, "highest_NQR_line_MHz": 8.47}}}, "structure": {"cell": {"a": 4.013, "b": 16.927, "c": 4.153}, "sites": [["Th", "4i", 0, 0.3633, 0], ["Ge", "2a", 0, 0, 0], ["Ge", "2c", 0.5, 0, 0.5], ["Ge", "4j", 0, 0.2037, 0.5]], "relaxed_in": "r²SCAN", "starting_structure": "a calculated one from the Materials Project"}, "ground_state": {"method": "r²SCAN", "program": "dft", "energy_above_hull_meV_per_atom": 0, "magnetic_order": "none"}, "notes_on_the_results": {"notes": ["By Löwdin's projections, Ge1's p orbital along the axis of Vzz holds 1.14 electrons, and the two across it 0.80 each on average; Ge2's p orbital along the axis of Vzz holds 1.12 electrons, and the two across it 0.78 each on average; Ge3's p orbital along the axis of Vzz holds 1.10 electrons, and the two across it 0.87 each on average. These counts move charge from anions to cations, so they compare only between sites with like neighbours, and to about 0.03 electron. In our tests such counts followed large changes of a gradient, but not always those of about 10%.", "At Th, a coarser mesh of k-points may change the gradient by up to a quarter, or by 0.04 × 10²¹ V/m² where it is small.", "The remaining notes are on the crystal's structure and ground state.", "Learned potentials relaxed some other structures of this formula and put them higher, and DFT didn't calculate them, so one may still be lower."]}, "run_times": {"this_property": ["r²SCAN single point with electric field gradients, 2 runs (6 atoms): 9 s (1,404 k-points) and 18 s (2,940 k-points) on 16 vCPUs (AMD EPYC).", "r²SCAN single point (6 atoms, 576 k-points): 31 s on 4 vCPUs (AMD EPYC).", "Together these used 9.3 vCPU-minutes."]}}